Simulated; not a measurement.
{"formula": "CoSb3", "space_group": "Im-3", "property": "the optical frequencies, with the atoms that move in each", "method": {"name": "lattice dynamics at Γ, starting from the crystal as relaxed in rVV10", "program": "VASP 6.6.1", "run_in": "rVV10", "as_run": ["VASP calculated the vibrations at Γ from displacements in rVV10, for the relaxed crystal."], "in_general": "The harmonic frequencies at the zone centre of the primitive cell are calculated in the ground state's own method and magnetic order, for a metal or an insulator. They leave out the longitudinal shift, anharmonicity and the rest of the zone, so they can't show that a crystal is stable. Against 15 or more crystals' measurements, r²SCAN's and HSE06's highest frequency was typically 2 or 3% off, more if soft. Our DFT code gives the force constants, or VASP the forces on displaced atoms, from which our own scripts take them. The scripts impose the crystal's symmetry and the acoustic sum rule, and find the modes."}, "notes": ["VASP calculated the vibrations at Γ from displacements in rVV10, for the relaxed crystal."], "structure": {"cell": {"a": 9.221}, "sites": [["Co", "8c", 0.25, 0.25, 0.25], ["Sb", "24g", 0, 0.1586, 0.3333]], "relaxed_in": "rVV10", "starting_structure": "a measured one from the Crystallography Open Database"}, "values": {"lowest_optical_vibration_at_Γ_in_cm⁻¹": 74, "highest_vibration_at_Γ_without_the_longitudinal_shift_in_cm⁻¹": 247}, "notes_on_the_results": {"notes": ["Optical vibrations at Γ in cm⁻¹, each with the element that has the largest share of its kinetic energy: 74 (×3, 98% Sb), 78 (×3, 100% Sb), 101 (×3, 100% Sb), 106 (79% Sb), 110 (×3, 90% Sb), 118 (100% Sb), 121 (×2, 100% Sb), 123 (×2, 79% Sb), 132 (×3, 96% Sb), 139 (×3, 100% Sb), 162 (×3, 89% Sb), 164 (×3, 100% Sb), 166 (100% Sb), 171 (×2, 100% Sb), 222 (×3, 86% Co), 227 (79% Co), 231 (×3, 89% Co), 240 (×2, 79% Co), 247 (×3, 85% Co).", "Each element's frequency in cm⁻¹, if one of its atoms moved in every primitive cell, all in step, with the other atoms held, as a root mean square over sites and directions: Co 220 and Sb 131. The root mean square of all the frequencies at Γ, with the three acoustic ones as zero, is 158 cm⁻¹."]}, "run_times": {"this_calculation": ["VASP, rVV10 forces in one displaced cell for Γ phonons, 6 runs (16 atoms, 256 k-points): 16 to 45 min each on 16 vCPUs, summing to 3.3 h."]}}